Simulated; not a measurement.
{"formula": "SrYScTe4", "space_group": "P2/m", "property": "lattice thermal conductivity", "of": {"temperature_K": 300}, "method": {"name": "the phonons' Boltzmann equation with three-phonon, four-phonon and isotope scattering, and wave-like tunnelling between branches, on forces from r²SCAN+rVV10", "program": "The DFT code, phono3py 4.13 and FourPhonon 1.3, with our own scripts for the force constants", "known_error": "In our test of r²SCAN near 300 K on 44 crystals that are bonded in three dimensions, it lay typically 13% above single crystals' measured values and 50% above polycrystals', and one in ten was off by a factor of 2."}, "notes": ["Y and Sc are ordered here on sites with like surroundings, over which a real sample may mix them at random. The conductivity is the ordered model's. Scattering by disorder is left out, so the disordered alloy's may be several times lower, above all where it mixes unlike masses.", "The conductivity is a mean over directions, for the perfect lattice as it is at 0 K, whether or not that survives to this temperature.", "The force constants were fitted to the forces in 206 randomly displaced supercells, with Born charges found by perturbation theory with r²SCAN.", "The strongest bonds set the cubic forces' share, which says little of a loosely held atom.", "The carriers' medians are weighted by the heat that each mode carries, and that of the free path needn't be the product of the other two. These medians follow whichever modes still carry the heat, so more scattering can raise them.", "Branches are counted from the lowest at each wavevector.", "The phonons' mesh has 1,683 wavevectors, and a listed mode's share of the heat is that of all its equivalent wavevectors together. The modes nearest Γ also stand for the longer waves that the mesh misses, so their shares, and those of the lowest frequencies, depend on the mesh.", "Tunnelling between branches is in the conductivity, and is left out of the shares of the heat and of the medians.", "An element's sites are numbered in the order in which the structure lists them.", "Wavevectors q are in the reciprocal axes of the conventional cell.", "The values leave out spin–orbit coupling.", "The remaining notes are on the crystal's structure and ground state.", "Without spin–orbit coupling, a narrow gap in r²SCAN+rVV10 of a compound of Sb, Te, Hg or Tl can be too wide as well as too narrow.", "With spin–orbit coupling a gap in r²SCAN+rVV10 is usually too narrow, so it needn't be nearer the real one than the gap without."], "values": {"conductivity_W_per_m_K": 3.2, "conductivity_by_axis_W_per_m_K": {"a": 3.6, "b": 3.9, "c": 2.3}, "principal_conductivities_W_per_m_K": [2.1, 3.6, 3.9], "isotopically_pure_conductivity_W_per_m_K": 3.2, "conductivity_in_100_nm_grains_W_per_m_K": 2.4, "conductivity_by_axis_within_one_100_nm_grain_W_per_m_K": {"a": 2.6, "b": 2.9, "c": 1.7}, "frequency_below_which_heat_is_carried_in_100_nm_grains_cm-1": {"50%": 54, "90%": 115}, "percent_of_heat_by_the_lowest_three_branches_in_100_nm_grains": 55, "lattice_thermal_diffusivity_mm2_per_s": 2.7, "isochoric_heat_capacity_MJ_per_m3_K": 1.18, "heat_carriers": {"median_free_path_nm": 22, "median_speed_km_per_s": 1.6, "median_lifetime_ps": 15, "percent_of_heat_capacity_that_carries_half_the_heat": 3.9}, "frequency_below_which_heat_is_carried_cm-1": {"50%": 45, "90%": 107}, "percent_of_heat_by_frequency_cm-1": {"0 to 20": 16, "20 to 40": 28, "40 to 60": 22, "60 to 80": 12, "80 to 100": 9, "100 to 120": 6, "120 to 140": 2, "over 140": 5}, "percent_of_heat_by_branch": {"1": 21, "2": 20, "3": 23, "4": 5, "5": 6, "6": 4, "7 to 21": 20}, "modes_that_carry_the_most_heat": [{"branch": 3, "at": "q = (1/11, 0, 0)", "equivalent_wavevectors": 2, "frequency_cm-1": 16, "speed_km_per_s": 3.8, "lifetime_ps": 160, "percent_of_heat": 2.6}, {"branch": 1, "at": "q = (0, 1/17, 1/9)", "equivalent_wavevectors": 4, "frequency_cm-1": 13, "speed_km_per_s": 1.9, "lifetime_ps": 200, "percent_of_heat": 1.6}, {"branch": 3, "at": "q = (0, 0, 1/9)", "equivalent_wavevectors": 2, "frequency_cm-1": 15, "speed_km_per_s": 3.0, "lifetime_ps": 90, "percent_of_heat": 1.1}, {"branch": 1, "at": "q = (1/11, 0, −1/9)", "equivalent_wavevectors": 2, "frequency_cm-1": 10, "speed_km_per_s": 1.8, "lifetime_ps": 250, "percent_of_heat": 1.0}, {"branch": 3, "at": "q = (0, 1/17, 0)", "equivalent_wavevectors": 2, "frequency_cm-1": 17, "speed_km_per_s": 3.7, "lifetime_ps": 59, "percent_of_heat": 1.0}, {"branch": 2, "at": "q = (1/11, 0, −1/9)", "equivalent_wavevectors": 2, "frequency_cm-1": 10, "speed_km_per_s": 1.8, "lifetime_ps": 210, "percent_of_heat": 0.9}, {"branch": 3, "at": "q = (1/11, 1/17, 0)", "equivalent_wavevectors": 4, "frequency_cm-1": 24, "speed_km_per_s": 3.7, "lifetime_ps": 30, "percent_of_heat": 0.9}, {"branch": 3, "at": "q = (1/11, 1/17, −1/9)", "equivalent_wavevectors": 4, "frequency_cm-1": 25, "speed_km_per_s": 3.6, "lifetime_ps": 30, "percent_of_heat": 0.8}], "heat_capacity_weighted_anharmonic_linewidth_percent_of_frequency": 1.5, "cubic_forces_at_classical_thermal_displacements_percent_of_harmonic": 19, "four_phonon_percent_of_heat_carrying_phonons_scattering": 6, "tunnelling_percent_of_conductivity": 3}, "structure": {"cell": {"a": 7.324, "b": 4.351, "c": 7.895, "beta": 107.87}, "sites": [["Sr", "1a", 0, 0, 0], ["Y", "1f", 0, 0.5, 0.5], ["Sc", "1g", 0.5, 0, 0.5], ["Te", "2m", 0.2576, 0, 0.729], ["Te", "2n", 0.2764, 0.5, 0.2731]], "relaxed_in": "r²SCAN+rVV10", "starting_structure": "a calculated one, made by putting other elements into a structure from the Materials Project or the Crystallography Open Database and relaxing it with the learned potential PET-OMat"}, "ground_state": {"method": "r²SCAN+rVV10", "program": "dft", "energy_above_hull_meV_per_atom": 36, "magnetic_order": "none"}, "notes_on_the_results": {"notes": ["The direction of the lowest principal value lies 8° from the normal to a and b.", "The conductivity would be 7% higher without four-phonon scattering, and 1% lower in the relaxation-time approximation.", "Our own correction for the longest sound waves, which phono3py's mesh samples poorly, gives 6% of the conductivity.", "The grains' walls are taken to scatter every phonon. The conductivity in grains includes 0.11 W/(m K) of tunnelling, which was calculated again with the walls' scattering added to the modes' widths. The values by axis within one grain include tunnelling.", "Tunnelling isn't calculated again for the mean values without four-phonon scattering and with one isotope of each element, but is held at 0.11 W/(m K).", "By the fitted force constants, the lowest optical mode at Γ is 51 cm⁻¹, with 63% of its kinetic energy on Te (36% on Te1 and 27% on Te2), 22% on Sr and 12% on Y; and the lowest mode of the waves that double the cell, at q = (1/2, 0, 1/2), is 29 cm⁻¹, with 61% of its kinetic energy on Te (46% on Te2 and 16% on Te1), 28% on Sr and 11% on Sc. Under 40 cm⁻¹ the fit can be off by tens of cm⁻¹, and can hide a weak instability. A mode can be low because its atoms are heavy, so these shares needn't show which atom is held most loosely.", "A separate calculation of its harmonic spectrum, by frozen waves, found no imaginary mode at its own wavevectors."]}, "run_times": {"this_property": ["Drawing of randomly displaced supercells: 1 s on 4 vCPUs (AMD EPYC).", "r²SCAN+rVV10 single point, 124 runs: from 6 s (28 atoms, 2×2×2 k-mesh) to 23 s (35 atoms, 12 k-points) on 16 vCPUs, summing to 25 min.", "r²SCAN+rVV10 single point, 86 runs: from 16 s (21 atoms, 8 k-points) to 42 s (35 atoms, 4 k-points) on 4 vCPUs, summing to 38 min.", "r²SCAN DFPT permittivity and Born charges with their ground state (7 atoms, 168 k-points, 360-point k-mesh for the density and further k-points of its own for the field's response): 15 min on 4 vCPUs (AMD EPYC 7R43).", "phono3py and FourPhonon, phonon Boltzmann transport with three-phonon scattering and randomly sampled four-phonon processes, after a fit of force constants to given forces (7 atoms, 1,683 three-phonon q-points): 9.1 min on 16 vCPUs (AMD EPYC).", "Together these used 13 vCPU-hours."]}}